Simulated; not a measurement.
{"formula": "Ca5Te3O14", "space_group": "Cmce", "property": "surface energy and band edges", "of": {"face": "(1 0 1)", "terminations": ["half a plane of O, with O at 0.16 Å and CaO2 at 0.41 Å beneath it as cut", "half a plane of O, with O at 0.78 Å and O at 0.86 Å beneath it as cut"]}, "method": {"name": "r²SCAN on a slab", "program": "dft"}, "notes": ["The cut leaves half of one plane on each side, and a face that ends in a whole plane can have very different values.", "The cut breaks 13.7 Ca–O (2.26 to 2.85 Å) and 5.9 Te–O (1.87 to 1.97 Å) bonds per nm², for the two new faces together.", "The slab's two sides differ, so its energy and stress are their means, and any pair of numbers is in the order of the terminations.", "The slab is bare and stoichiometric. A learned potential (PET-OMat) chose its cut.", "The values leave out spin–orbit coupling.", "The remaining notes are on the crystal's structure and ground state.", "The gap in r²SCAN is typically 20 to 30% too narrow, by our tests."], "caution": "Some of these results are doubtful; see the notes after them.", "values": {"mean_surface_energy_J_per_m2": null, "ionisation_energy_eV": null, "electron_affinity_eV": null}, "structure": {"cell": {"a": 10.443, "b": 10.397, "c": 10.477}, "sites": [["Ca", "4a", 0, 0, 0], ["Ca", "8e", 0.25, 0.0178, 0.25], ["Ca", "8f", 0, 0.2457, 0.7738], ["Te", "4b", 0.5, 0, 0], ["Te", "8c", 0.25, 0.25, 0], ["O", "8f", 0, 0.0552, 0.6695], ["O", "16g", 0.1272, 0.1206, 0.4367], ["O", "16g", 0.143, 0.1798, 0.1295], ["O", "16g", 0.165, 0.1317, 0.8879]], "relaxed_in": "r²SCAN", "starting_structure": "a calculated one from the Materials Project", "slab": {"atoms": 220, "thickness_A": 18.5, "surface_cell": {"a": 10.4, "b": 14.79, "gamma": 90.0}}}, "ground_state": {"method": "r²SCAN", "program": "dft", "energy_above_hull_meV_per_atom": 0, "magnetic_order": "none"}, "notes_on_the_results": {"notes": ["As cut, the slab has an electric field inside, from a polar cut or from charge that passes between its sides, and it wasn't relaxed. Another termination of this face needn't have one. Such a field tilts a slab's levels, and makes its energy depend on its thickness. So its figures are unreliable, and none is given as a value."], "on_the_method": {"known_error": "None applies, since it gives no value."}}, "run_times": {"this_property": ["The learned potential PET-OMat, first guess at the structure, which DFT may not use (44 atoms): 12 s on 4 vCPUs (AMD EPYC).", "The learned potential PET-OMat, screening and relaxations of candidate slabs, 5 runs: from 3.0 min (at most 128 atoms, 1 face) to 18 min (at most 200 atoms, 8 faces) on 16 vCPUs (AMD EPYC), summing to 44 min.", "r²SCAN single point, 21 runs: from 21 s (44 atoms, 9 k-points, cell with vacuum) to 21 min (220 atoms, 24 k-points, cell with vacuum) on 16 vCPUs (AMD EPYC), summing to 83 min.", "r²SCAN single point, 4 runs (44 atoms): from 27 s (3×3×3 k-mesh) to 44 s (28 k-points) on 4 vCPUs (AMD EPYC), summing to 2.4 min.", "r²SCAN relaxation in a fixed cell, 6 runs (cell with vacuum): from 47 s (44 atoms, 9 k-points, 11 steps) to 6.0 min (132 atoms, 4 k-points, 20 steps) on 16 vCPUs (AMD EPYC), summing to 14 min.", "r²SCAN single point with band energies, 2 runs (132 atoms, 6 k-points, cell with vacuum): 2.9 min (bands at 14 k-points) and 3.7 min (bands at 17 k-points) on 16 vCPUs (AMD EPYC).", "r²SCAN single point with band energies, 2 runs (44 atoms, bands at 1 k-point): 23 s (16 k-points) and 24 s (3×3×3 k-mesh) on 4 vCPUs (AMD EPYC).", "HSE06 single point with band energies (44 atoms, 3×3×3 k-mesh, bands at 1 k-point): 36 s on 32 vCPUs (AMD EPYC).", "HSE06 single point, 2 runs (88 atoms, 4 k-points, cell with vacuum): 2.5 to 2.6 min each on 16 vCPUs (AMD EPYC).", "Together these used 41 vCPU-hours.", "These runs were for 8 cuts of its faces together."]}}